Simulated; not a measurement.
{"formula": "LiCuVO4", "space_group": "Imma", "property": "relaxed structure and ground state", "method": {"name": "r²SCAN+rVV10", "program": "dft", "in_general": "The crystal is relaxed with density functional theory in a plane-wave PAW code, using r²SCAN+rVV10, with spin. That is r²SCAN, a meta-GGA functional, with the nonlocal rVV10 term for dispersion forces. DFT starts from a learned potential's guess (PET-MAD or PET-OMat) where that lies near the starting structure, and from the starting structure too where the guess goes far. A few collinear magnetic orders are tried wherever a moment survives, and the relaxation keeps the starting symmetry unless such an order lowers it. All this is at 0 K, for perfectly ordered crystals, without zero-point energy, spin–orbit coupling or a Hubbard U."}, "structure": {"cell": {"a": 5.63, "b": 5.727, "c": 8.666}, "sites": [["Li", "4c", 0.25, 0.25, 0.25], ["Cu", "4a", 0, 0, 0], ["V", "4e", 0, 0.25, 0.6164], ["O", "8h", 0, 0.0132, 0.7283], ["O", "8i", 0.2366, 0.25, 0.0001]], "relaxed_in": "r²SCAN+rVV10", "starting_structure": "a measured one from the Crystallography Open Database", "before_relaxation": {"space_group": "Imma", "cell": {"a": 5.662, "b": 5.809, "c": 8.758}, "sites": [["Li", "4c", 0.25, 0.25, 0.25], ["Cu", "4a", 0, 0, 0], ["V", "4e", 0, 0.25, 0.614], ["O", "8h", 0, 0.0164, 0.7252], ["O", "8i", 0.2352, 0.25, 0.0007]]}}, "values": {"volume_Å3_per_atom": 9.98, "density_g_per_cm3": 4.41, "formation_energy_eV_per_atom": -2.065, "cohesive_energy_eV_per_atom": 5.22, "band_gap_eV": 0.99, "least_direct_gap_eV": 1.02, "magnetic_order": "antiferromagnetic", "net_spin_moment_μB_per_formula_unit": 0.0, "largest_atomic_spin_moment_μB": 0.67}, "measured": ["Measured at an unlisted temperature: a = 5.662 Å, b = 5.809 Å and c = 8.758 Å (Acta Crystallographica C 45, 1205, 1989; COD 1000251). The relaxed volume is 3.0% smaller. In the measured cell, the relaxed fractional coordinates put every atom within 0.04 Å of its measured place."], "notes_on_the_results": {"notes": ["Relaxed LiCuVO₄: space group Imma, 14 atoms in the primitive cell, 9.98 Å³ per atom, 4.41 g/cm³", "Neighbours: Li has 6 O (4 at 2.07 and 2 at 2.17 Å) [LiO₆ octahedron, angles 86 to 94°]. Cu has 6 O (4 at 1.96 and 2 at 2.36 Å) [CuO₆ octahedron, uneven bonds, angles 86 to 94°]. V has 4 O (2 at 1.67 and 2 at 1.79 Å) [VO₄ tetrahedron]. O1 has 1 V at 1.67 Å, 2 Li at 2.07 Å and 1 Cu at 2.36 Å. O2 has 1 V at 1.79 Å, 2 Cu at 1.96 Å and 1 Li at 2.17 Å. The shortest Li–Li distance is 2.82 Å, Cu–Cu 2.86 Å, Li–Cu 2.95 Å, Cu–V 3.32 Å, Li–V 3.39 Å and V–V 3.50 Å.", "Formation energy: −2.065 eV per atom, from bcc Li (space group Im-3m), fcc Cu (space group Fm-3m), bcc V (space group Im-3m) and O₂ molecules.", "Magnetism: antiferromagnetic, with no net moment. Spins are opposed in half of the Cu–Cu pairs at 2.86 Å. The spins form (011) layers 2.4 Å apart, two up and two down. The moments within atomic spheres, whose radii are about 0.4 of each atom's shortest bond and so grow with it, are Cu ±0.67; O2 ±0.12 and 0.00 μB.", "This is the lowest state found from nine collinear starts. On the structure relaxed from parallel spins, rougher runs with fewer k-points give the states these energies in meV per Cu, by the share of Cu–Cu pairs that are opposed: this order (half at 2.86 Å, half at 5.16 Å and none at 5.63 Å), −3.3; half at 2.86 Å, half at 5.16 Å and all at 5.63 Å, −3.2; parallel, 0; none at 2.86 Å, half at 5.16 Å and all at 5.63 Å, +0.2; all at 2.86 Å, half at 5.16 Å and all at 5.63 Å, +8.6. With each relaxed and with the full k-points, this state lies 3.6 meV per Cu below parallel spins. The list leaves out further states, from +0.6 up.", "Band gap (r²SCAN+rVV10): 0.99 eV, indirect. The least direct gap is 1.02 eV. That is in the zone of the magnetic cell, which is twice as large as the crystal's primitive cell and folds its bands."]}, "run_times": {"this_calculation": ["r²SCAN+rVV10 single point, 6 runs (14 atoms): from 8 s (72 k-points, light settings) to 14 s (128 k-points, spin-polarised, light settings) on 4 vCPUs (AMD EPYC), summing to 71 s.", "r²SCAN+rVV10 single point, 11 runs (spin-polarised): from 5 s (28 atoms, 36 k-points, light settings) to 23 s (28 atoms, 192 k-points) on 16 vCPUs, summing to 2.2 min.", "r²SCAN+rVV10 relaxation, 2 runs (spin-polarised): 19 s (14 atoms, 5×5×5 k-mesh, 8 steps) and 39 s (28 atoms, 192 k-points, 5 steps) on 16 vCPUs.", "r²SCAN+rVV10 single point with band energies, 2 runs (28 atoms, 192 k-points, spin-polarised): 33 s (bands at 21 k-points) and 68 s (bands at 154 k-points) on 16 vCPUs (AMD EPYC).", "Together these used 83 vCPU-minutes."]}}